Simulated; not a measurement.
{"formula": "Y2GeO5", "space_group": "Pnma", "property": "Seebeck coefficient against doping and temperature", "of": {"carriers": "holes"}, "method": {"name": "Boltzmann equation at a constant relaxation time, on r²SCAN's bands with spin–orbit coupling", "program": "The DFT code and BoltzTraP2 26.3.1", "known_error": "In our only tests with gaps over 1 eV in r²SCAN, on three oxides and TiCoSb, whose gaps reach 2.2 eV, it fell short of all 14 measured coefficients, typically by a third. Our checks add no k-points between the lines that a note describes, so a value can occasionally be off by several times what they show, above all where many bands cross near an edge, as in a supercell."}, "notes": ["Each mass is that of one parabolic band with as many holes and the same conductivity or Seebeck coefficient.", "While one sign of carrier conducts, the coefficient depends on how the relaxation time changes with energy, and not on its length. The second set of values has scattering in proportion to the density of states, which in doped crystals missed measurements by more, nearly always falling short, and sometimes had the wrong sign.", "Doping only moves the Fermi level in the static crystal's bands, which is crude at 10²¹ per cm³. Phonon drag and polarons are left out, and whether the crystal can be so doped or so heated isn't calculated.", "The remaining notes are on the crystal's structure and ground state.", "The gap in r²SCAN is typically 20 to 30% too narrow, by our tests."], "caution": "Some of these results are doubtful; see the notes after them.", "values": {"net_doping_per_cm3": [1e+18, 1e+19, 1e+20, 1e+21], "seebeck_coefficient_microvolt_per_K": {"300 K": [761, 563, 364, 165], "600 K": [800, 601, 402, 200], "900 K": [817, 618, 420, 218]}, "seebeck_coefficient_with_scattering_by_density_of_states_microvolt_per_K": {"300 K": [773, 574, 377, 188], "600 K": [821, 623, 424, 222], "900 K": [832, 634, 435, 232]}, "seebeck_coefficient_by_axis_microvolt_per_K": {"a": {"300 K": [null, null, null, null], "600 K": [null, null, null, null], "900 K": [null, null, null, null]}, "b": {"300 K": [762, 564, 365, 167], "600 K": [803, 604, 406, 204], "900 K": [820, 622, 423, 221]}, "c": {"300 K": [761, 563, 364, 164], "600 K": [794, 596, 397, 194], "900 K": [811, 612, 414, 211]}}, "conductivity_over_relaxation_time_1e18_per_ohm_m_s": {"300 K": [0.0093, 0.093, 0.93, 8.9], "600 K": [0.0083, 0.083, 0.82, 8.0], "900 K": [0.0074, 0.074, 0.74, 7.1]}, "conductivity_over_relaxation_time_by_axis_1e18_per_ohm_m_s": {"a": {"300 K": [null, null, null, null], "600 K": [null, null, null, null], "900 K": [null, null, null, null]}, "b": {"300 K": [0.018, 0.18, 1.8, 17], "600 K": [0.016, 0.16, 1.6, 16], "900 K": [0.015, 0.15, 1.5, 14]}, "c": {"300 K": [0.0098, 0.098, 0.97, 9.4], "600 K": [0.0085, 0.085, 0.84, 8.1], "900 K": [0.0074, 0.074, 0.73, 7.0]}}, "fermi_level_below_the_valence_band_top_eV": {"300 K": [-0.18, -0.12, -0.06, 0.02], "600 K": [-0.39, -0.27, -0.15, -0.02], "900 K": [-0.61, -0.44, -0.26, -0.06]}, "conductivity_mass_in_electron_masses": {"300 K": [3.0, 3.0, 3.0, 3.2], "600 K": [3.4, 3.4, 3.4, 3.5], "900 K": [3.8, 3.8, 3.8, 4.0]}, "seebeck_mass_in_electron_masses": {"300 K": [8.0, 8.0, 7.9, 7.0], "600 K": [5.4, 5.3, 5.3, 4.8], "900 K": [4.1, 4.1, 4.0, 3.7]}, "highest_power_factor_over_relaxation_time_1e10_W_per_m_K2_s": {"300 K": 25, "600 K": 32, "900 K": 34}, "doping_at_that_power_factor_per_cm3": {"300 K": 9e+20, "600 K": 1e+21, "900 K": 1e+21}, "seebeck_coefficient_at_that_power_factor_microvolt_per_K": {"300 K": 179, "600 K": 200, "900 K": 218}, "gap_of_these_bands_eV": 4.29}, "structure": {"cell": {"a": 10.272, "b": 3.696, "c": 11.009}, "sites": [["Y", "4c", 0.107, 0.25, 0.2189], ["Y", "4c", 0.1365, 0.25, 0.5552], ["Ge", "4c", 0.1781, 0.25, 0.877], ["O", "4c", 0.0123, 0.25, 0.8437], ["O", "4c", 0.224, 0.25, 0.0352], ["O", "4c", 0.2609, 0.25, 0.7305], ["O", "4c", 0.2689, 0.25, 0.3794], ["O", "4c", 0.4918, 0.25, 0.1049]], "relaxed_in": "r²SCAN", "starting_structure": "a calculated one from the Alexandria database"}, "ground_state": {"method": "r²SCAN", "program": "dft", "energy_above_hull_meV_per_atom": 0, "magnetic_order": "none"}, "notes_on_the_results": {"notes": ["The bands have a gap of 4.29 eV, against a gap of 4.29 eV without spin–orbit coupling.", "Within 0.3 eV of their top, the valence bands have maxima at a point near k = (0.28, 0.39, 0) (2 valleys), at a point near k = (0.5, 0.37, 0) (2 valleys) and at the zone-boundary point k = (0.5, 0.5, 0.5) (one valley, shared by 2 bands, 0.04 eV lower). Here k is in the reciprocal axes of the conventional cell. Valleys with a barrier of under 15 meV between them count as one. Where two bands cross, the interpolation can make the crossing look like a valley.", "The sums count the calculated bands' states within 1.2 eV of the band edges, with BoltzTraP2's limit on the Fermi function's argument (fd._FD_XMAX) set to 60. For the second set, our script finds the mean squared velocity at each energy in bins of 0.005 meV, on up to eight randomly shifted k-meshes.", "BoltzTraP2 interpolated the bands from 711 k-points that symmetry leaves distinct, and misses further points near the edges by about 1 meV. The crystal's lattice planes lie up to 11.0 Å apart, so each k-point near a band edge was put on a line of 16 across the zone, at right angles to those planes. As a check, the sums were repeated with lines of half as many, and with a Fourier series that is smoother from one line to the next, each time with other random shifts. That changes the given tables of Seebeck coefficients and conductivities by 4% or less, with a coefficient's size taken as at least 86 μV/K and at most 500. Any that it changes by over 5%, or doesn't give, is null, as is an axis's coefficient wherever its conductivity is. So is any mass or power factor that rests on one, or itself changes by over 10%, or whose best doping isn't settled.", "The values without an axis are for grains of all orientations side by side. It can conduct under 5% as well along a as it does at best, so the coefficient there is of little use.", "The highest power factor is sought among the dopings of 10¹⁷ to 10²¹ per cm³ that give the coefficient the carriers' own sign, and leave the Fermi level within 0.5 eV of the gap. At 600 and 900 K it is still rising at one of those limits."]}, "run_times": {"this_property": ["r²SCAN+SOC single point with band energies, 3 runs (32 atoms, 24 k-points): from 56 s (bands at 28 k-points) to 97 s (bands at 65 k-points) on 16 vCPUs, summing to 3.8 min.", "r²SCAN+SOC single point with band energies, 4 runs (32 atoms, 24 k-points): from 3.8 min (bands at 135 k-points) to 7.2 min (bands at 136 k-points) on 16 vCPUs (Intel Xeon), summing to 20 min.", "BoltzTraP2, band interpolation and Boltzmann transport, 3 runs (32 atoms, 22 bands): from 14 s (383 irreducible k-points) to 30 s (711 irreducible k-points) on 4 vCPUs, summing to 62 s.", "BoltzTraP2, band interpolation and search for valleys (32 atoms, 22 bands, 174 irreducible k-points): 3 s on 4 vCPUs (AMD EPYC).", "Together these used 6.3 vCPU-hours."]}}